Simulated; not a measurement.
{"material": "phosphorene on PbFI", "family": "stacked monolayers of unlike semiconductors", "design": {"first": "PbFI", "second": "phosphorene"}, "what": "The band offsets of one monolayer on another. The barrier for an electron is the second sheet's conduction edge less the first's, and for a hole the first's valence edge less the second's. Where a sheet's two faces are of different elements, the one named last faces the other sheet. A polar sheet's free structure may be given either way up. No sheet's stability was tested. Structures are Cartesian, in Å.", "method": "Each free sheet is relaxed in r²SCAN+rVV10 within its structure type, after a rough relaxation in PBEsol. Its band edges against the vacuum are HSE06's, with r²SCAN's shift by spin–orbit coupling. A slightly strained common cell, relaxed in r²SCAN+rVV10, adds the dipole that joining makes. It stands for a twisted or incommensurate stack, on which the spacing and binding depend. The sheets' mixing of states and screening of each other are left out, as are excitons, and an alloy is one ordered cell. All is in VASP, without spin polarisation.", "check_against_measurements": {"summary": "No barrier for electrons was scored against a measurement in this family. Five between dichalcogenides of Mo, W or Pt were missed by 0.07 eV on average (Baranowski 2017, Li 2021, Catanzaro 2023, Zhao 2024, Zhang 2025). The one that was found for another sheet, from MoS₂ into BN, is converted from two measurements for holes that disagree (Xing 2020, Huberich 2026), and the calculation is 1.3 eV under their mean. The barrier for holes failed its check, mostly through doubtful measurements that it missed by up to 2.8 eV, as from WSe₂ into SnS₂ (Zribi 2019). It was 0.4 to 0.5 eV too small into BN from three dichalcogenides (Ulstrup 2019, Sushko 2020, Magorrian 2022), and 0.4 too large from MoSe₂ into PbI₂ (Xiao 2020). From WS₂ into GaS it is 0.97 eV, against 0.58 for stoichiometric GaS and 0.92 for a sulphur-poor film (Lu 2021). The least change below is a guess from those misses. No binding energy was checked.", "properties": {"barrier for electrons": {"bar": "unchecked", "least_change_taken_as_resolved": "0.6 eV"}}, "failed": {"barrier for holes": "an error in a change of 1.12 eV, against a bar of 0.35 and 1.07 for predicting no change, mostly through three doubtful measurements among nine"}}, "caution": "Some of these results are doubtful; see the notes after them.", "first": {"name": "PbFI", "formula": "PbIF", "structure_type": "square, like PbFCl", "edges_against_the_facing_vacuum_eV": {"r2SCAN": {"valence": -6.856, "conduction": -4.096}, "HSE06": {"valence": -7.173, "conduction": -3.957}, "HSE06_with_spin_orbit_shift": {"valence": -6.892, "conduction": -4.119}}, "edges_in_this_cell's_zone": ["0.31 Å⁻¹ from Γ", "Γ"], "gap_eV": 2.774, "least_direct_gap_eV": 3.157, "vacuum_rise_from_far_to_facing_side_eV": 0.0, "before_relaxing": {"symbols": ["I", "Pb", "F", "F", "Pb", "I"], "cell": [[3.944, 0.0, 0.0], [0.0, 3.944, 0.0], [0.0, 0.0, 20.2392]], "positions": [[0.0, 1.972, 7.0], [1.972, 0.0, 8.89], [0.0, 0.0, 10.1196], [1.972, 1.972, 10.1196], [0.0, 1.972, 11.3492], [1.972, 0.0, 13.2392]]}, "relaxed": {"symbols": ["I", "Pb", "F", "F", "Pb", "I"], "cell": [[4.173174, 0.0, 0.0], [0.0, 4.173174, 0.0], [0.0, 0.0, 20.123695]], "positions": [[0.0, 2.086587, 7.0], [2.086587, 0.0, 8.608933], [0.0, 0.0, 10.061847], [2.086587, 2.086587, 10.061847], [0.0, 2.086587, 11.514761], [2.086587, 0.0, 13.123695]]}}, "second": {"name": "phosphorene", "formula": "P", "structure_type": "puckered, like black phosphorus", "edges_against_the_facing_vacuum_eV": {"r2SCAN": {"valence": -5.189, "conduction": -4.121}, "HSE06": {"valence": -5.442, "conduction": -3.887}, "HSE06_with_spin_orbit_shift": {"valence": -5.441, "conduction": -3.887}}, "edges_in_this_cell's_zone": ["0.09 Å⁻¹ from Γ", "Γ"], "gap_eV": 1.554, "least_direct_gap_eV": 1.555, "vacuum_rise_from_far_to_facing_side_eV": 0.0, "before_relaxing": {"symbols": ["P", "P", "P", "P"], "cell": [[3.2956, 0.0, 0.0], [0.0, 4.5368, 0.0], [0.0, 0.0, 16.0972]], "positions": [[0.0, 0.362944, 9.0972], [1.6478, 1.905456, 9.0972], [1.6478, 2.631344, 7.0], [0.0, -0.362944, 7.0]]}, "relaxed": {"symbols": ["P", "P", "P", "P"], "cell": [[3.280529, 0.0, 0.0], [0.0, 4.582374, 0.0], [0.0, 0.0, 16.082284]], "positions": [[0.0, 0.414175, 9.082284], [1.640265, 1.877012, 9.082284], [1.640265, 2.705361, 7.0], [0.0, 4.168199, 7.0]]}}, "alignment": "type II, with electrons in PbFI and holes in phosphorene, 1.19 eV apart", "barriers_from_first_into_second_eV": {"electron": 0.367, "hole": -1.586}, "stack": {"principal_strains": [[0.0067, -0.0207], [0.022, -0.0066]], "spacing_A": 3.666, "rigid_binding_meV_per_A2": 13.18, "rise_of_second_sheet_by_the_dipole_eV": 0.135, "before_relaxing": {"symbols": ["I", "Pb", "F", "F", "Pb", "I", "I", "Pb", "F", "F", "Pb", "I", "I", "Pb", "F", "F", "Pb", "I", "I", "Pb", "F", "F", "Pb", "I", "I", "Pb", "F", "F", "Pb", "I", "I", "Pb", "F", "F", "Pb", "I", "I", "Pb", "F", "F", "Pb", "I", "I", "Pb", "F", "F", "Pb", "I", "P", "P", "P", "P", "P", "P", "P", "P", "P", "P", "P", "P", "P", "P", "P", "P", "P", "P", "P", "P", "P", "P", "P", "P", "P", "P", "P", "P", "P", "P", "P", "P", "P", "P", "P", "P"], "cell": [[8.176404, 0.0, 0.0], [-0.096422, 16.799817, 0.0], [0.0, 0.0, 25.751979]], "positions": [[1.971785, 12.599863, 7.0], [-0.060264, 10.499886, 8.608933], [-0.072316, 12.599863, 10.061847], [1.983837, 10.499886, 10.061847], [1.971785, 12.599863, 11.514761], [-0.060264, 10.499886, 13.123695], [6.059986, 12.599863, 7.0], [4.027938, 10.499886, 8.608933], [4.015885, 12.599863, 10.061847], [6.072039, 10.499886, 10.061847], [6.059986, 12.599863, 11.514761], [4.027938, 10.499886, 13.123695], [1.99589, 8.399909, 7.0], [-0.036158, 6.299931, 8.608933], [-0.048211, 8.399909, 10.061847], [2.007943, 6.299931, 10.061847], [1.99589, 8.399909, 11.514761], [-0.036158, 6.299931, 13.123695], [6.084092, 8.399909, 7.0], [4.052044, 6.299931, 8.608933], [4.039991, 8.399909, 10.061847], [6.096145, 6.299931, 10.061847], [6.084092, 8.399909, 11.514761], [4.052044, 6.299931, 13.123695], [2.019995, 4.199954, 7.0], [-0.012053, 2.099977, 8.608933], [-0.024105, 4.199954, 10.061847], [2.032048, 2.099977, 10.061847], [2.019995, 4.199954, 11.514761], [-0.012053, 2.099977, 13.123695], [6.108197, 4.199954, 7.0], [4.076149, 2.099977, 8.608933], [4.064096, 4.199954, 10.061847], [6.12025, 2.099977, 10.061847], [6.108197, 4.199954, 11.514761], [4.076149, 2.099977, 13.123695], [2.044101, 0.0, 7.0], [-0.084369, 14.69984, 8.608933], [0.0, 0.0, 10.061847], [1.959732, 14.69984, 10.061847], [2.044101, 0.0, 11.514761], [-0.084369, 14.69984, 13.123695], [6.132303, 0.0, 7.0], [4.003833, 14.69984, 8.608933], [4.088202, 0.0, 10.061847], [6.047934, 14.69984, 10.061847], [6.132303, 0.0, 11.514761], [4.003833, 14.69984, 13.123695], [5.505819, 1.699215, 16.669695], [3.274514, 1.440755, 16.669695], [2.785708, 0.765893, 18.751979], [3.194163, 15.440602, 18.751979], [5.473679, 7.299154, 16.669695], [3.242373, 7.040694, 16.669695], [2.753568, 6.365832, 18.751979], [3.258444, 4.240724, 18.751979], [2.769638, 3.565861, 16.669695], [0.538332, 3.307401, 16.669695], [8.225931, 2.632539, 18.751979], [0.554403, 0.507431, 18.751979], [8.145579, 16.632386, 16.669695], [5.914273, 16.373925, 16.669695], [5.425468, 15.699064, 18.751979], [5.930344, 13.573956, 18.751979], [5.441538, 12.899093, 16.669695], [3.210233, 12.640633, 16.669695], [2.721427, 11.965771, 18.751979], [3.226303, 9.840663, 18.751979], [2.737497, 9.1658, 16.669695], [0.506192, 8.90734, 16.669695], [8.19379, 8.232478, 18.751979], [0.522262, 6.10737, 18.751979], [8.20986, 5.432508, 16.669695], [5.978555, 5.174047, 16.669695], [5.489749, 4.499186, 18.751979], [5.994625, 2.374078, 18.751979], [2.705357, 14.765739, 16.669695], [0.474051, 14.507279, 16.669695], [8.161649, 13.832417, 18.751979], [0.490122, 11.707309, 18.751979], [8.17772, 11.032447, 16.669695], [5.946414, 10.773986, 16.669695], [5.457609, 10.099125, 18.751979], [5.962485, 7.974017, 18.751979]]}, "relaxed": {"symbols": ["I", "Pb", "F", "F", "Pb", "I", "I", "Pb", "F", "F", "Pb", "I", "I", "Pb", "F", "F", "Pb", "I", "I", "Pb", "F", "F", "Pb", "I", "I", "Pb", "F", "F", "Pb", "I", "I", "Pb", "F", "F", "Pb", "I", "I", "Pb", "F", "F", "Pb", "I", "I", "Pb", "F", "F", "Pb", "I", "P", "P", "P", "P", "P", "P", "P", "P", "P", "P", "P", "P", "P", "P", "P", "P", "P", "P", "P", "P", "P", "P", "P", "P", "P", "P", "P", "P", "P", "P", "P", "P", "P", "P", "P", "P"], "cell": [[8.176404, 0.0, 0.0], [-0.096422, 16.799817, 0.0], [0.0, 0.0, 25.93299]], "positions": [[1.973473, 12.598885, 7.000176], [8.117463, 10.499649, 8.621406], [-0.069448, 12.598181, 10.070805], [1.986477, 10.498976, 10.096836], [1.978222, 12.598924, 11.547662], [8.115257, 10.492202, 13.15963], [6.061132, 12.598972, 7.0], [4.030213, 10.497574, 8.619628], [4.016611, 12.59872, 10.072375], [6.073588, 10.499274, 10.094664], [6.056325, 12.598458, 11.547512], [4.031603, 10.502907, 13.18019], [1.997394, 8.399055, 7.000811], [-0.035266, 6.299416, 8.621175], [-0.045509, 8.399118, 10.071894], [2.009424, 6.29881, 10.097292], [1.999357, 8.39943, 11.546751], [-0.036469, 6.307291, 13.166398], [6.085335, 8.398963, 7.000698], [4.053631, 6.297986, 8.620607], [4.040288, 8.398693, 10.072215], [6.096594, 6.298678, 10.093861], [6.084723, 8.398944, 11.550195], [4.056689, 6.29102, 13.166996], [2.021243, 4.198905, 7.000079], [8.165797, 2.099179, 8.620453], [-0.02119, 4.198437, 10.070207], [2.034137, 2.099244, 10.096896], [2.019474, 4.198125, 11.546664], [8.161509, 2.092451, 13.175295], [6.109764, 4.199006, 7.000007], [4.078209, 2.098871, 8.620904], [4.064476, 4.198214, 10.070808], [6.12224, 2.099047, 10.09478], [6.11097, 4.199052, 11.548691], [4.08036, 2.105925, 13.163359], [2.045403, -0.00101, 7.000861], [-0.083217, 14.697005, 8.621228], [0.001781, -0.00116, 10.072249], [1.961309, 14.698564, 10.097378], [2.043981, -0.000877, 11.549126], [-0.088636, 14.703551, 13.162283], [6.133737, -0.001092, 7.000639], [4.005089, 14.700583, 8.620047], [4.088273, -0.000718, 10.072366], [6.048277, 14.698711, 10.093657], [6.135432, -0.001209, 11.547961], [4.011179, 14.695815, 13.174555], [5.489515, 1.70876, 16.83041], [3.286998, 1.431892, 16.836746], [2.766861, 0.774701, 18.916872], [3.212537, 15.438561, 18.916968], [5.450449, 7.307147, 16.82149], [3.248023, 7.034007, 16.843245], [2.736404, 6.37259, 18.923273], [3.275405, 4.237271, 18.902107], [2.747454, 3.573078, 16.824166], [0.550097, 3.304665, 16.847094], [0.030178, 2.635253, 18.921895], [0.570074, 0.501274, 18.906308], [-0.046809, 16.634052, 16.826542], [5.929643, 16.370844, 16.824326], [5.407687, 15.703996, 18.904247], [5.943506, 13.569497, 18.901763], [5.425157, 12.903817, 16.817769], [3.222811, 12.640438, 16.824301], [2.704657, 11.974667, 18.906735], [3.242344, 9.840735, 18.907416], [2.716936, 9.171516, 16.830855], [0.519817, 8.904388, 16.832014], [-0.003421, 8.240554, 18.909834], [0.537335, 6.10584, 18.92927], [0.021464, 5.441887, 16.853527], [5.99949, 5.169608, 16.82524], [5.47089, 4.506147, 18.902338], [6.009229, 2.370095, 18.91004], [2.681043, 14.778131, 16.842342], [0.487086, 14.493005, 16.858264], [-0.035979, 13.838306, 18.93299], [0.507464, 11.701787, 18.926912], [-0.013937, 11.047848, 16.849894], [5.965477, 10.767883, 16.8332], [5.437989, 10.105076, 18.909517], [5.976698, 7.968818, 18.901496]]}}, "notes_on_the_results": {"warnings": ["One barrier is too near zero for this method to settle the type of alignment."]}, "run_times": ["r²SCAN+rVV10 relaxation of a free sheet in VASP, on 8×8 k-points (6 atoms): 1,431 s on 16 vCPUs (AMD EPYC).", "r²SCAN and HSE06 bands of a free sheet in VASP, on 12×12 k-points (6 atoms): 859 s on 16 vCPUs (AMD EPYC).", "r²SCAN bands of a free sheet with spin–orbit coupling in VASP, on 24×24 k-points (6 atoms): 965 s on 16 vCPUs (AMD EPYC).", "r²SCAN+rVV10 relaxation of a free sheet in VASP, on 10×7 k-points (4 atoms): 327 s on 16 vCPUs (Intel Xeon).", "r²SCAN and HSE06 bands of a free sheet in VASP, on 14×10 k-points (4 atoms): 232 s on 16 vCPUs (AMD EPYC).", "r²SCAN bands of a free sheet with spin–orbit coupling in VASP, on 42×30 k-points (4 atoms): 852 s on 16 vCPUs (AMD EPYC).", "r²SCAN+rVV10 search for the stack's spacing in VASP, on 3×2 k-points (84 atoms): 6,241 s on 60 vCPUs (AMD EPYC).", "r²SCAN+rVV10 relaxation of the stack in VASP, on 3×2 k-points (84 atoms): 3,243 s on 60 vCPUs (Intel Xeon).", "r²SCAN+rVV10 energy and dipole of the stack in VASP, on 3×2 k-points (84 atoms): 1,533 s on 60 vCPUs (Intel Xeon).", "r²SCAN+rVV10 energy and dipole of the stack's lower sheet in VASP, on 3×2 k-points (48 atoms): 632 s on 60 vCPUs (AMD EPYC).", "r²SCAN+rVV10 energy and dipole of the stack's upper sheet in VASP, on 3×2 k-points (36 atoms): 317 s on 60 vCPUs (Intel Xeon)."]}